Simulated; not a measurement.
{"formula": "LiErS2", "space_group": "R-3m", "property": "Bader charges", "method": {"name": "r²SCAN, with Bader's analysis of the density", "program": "our DFT code", "known_error": "In our tests on ten compounds of lanthanides with 4f in the core, our DFT code's charge on the lanthanide was 0.03 to 0.08 e higher than VASP's, and no other element's differed by more."}, "notes": ["A Bader charge is not an oxidation state: in a salt it's usually smaller, and in an alloy it also counts how the atoms share the space.", "Our own script averages the atoms' charges, and gives any maximum of the density on a bond between two like atoms of a non-metal or metalloid to those atoms.", "The remaining notes are on the crystal's structure and ground state.", "Er is calculated as trivalent, with its 4f electrons held in the core, so their moment and levels are left out. Its PAW file is pslibrary's, regenerated with an added f projector that was set by agreement with VASP.", "The gap in r²SCAN is usually too narrow, but the 4f levels that are left out, above all Pr's and Tb's, can really lie inside a wide gap, and make the real one narrower still."], "caution": "The crystal's structure or ground state is in some doubt; see the notes after the results.", "values": {"mean_charges_e": {"Li": 0.91, "Er": 1.96, "S": -1.44}, "mean_basin_volumes_Å3": {"Li": 3.9, "Er": 14.4, "S": 30.6}}, "structure": {"cell": {"a": 3.865, "c": 18.463}, "sites": [["Li", "3a", 0, 0, 0], ["Er", "3b", 0, 0, 0.5], ["S", "6c", 0, 0, 0.2493]], "relaxed_in": "r²SCAN", "starting_structure": "a calculated one from the Materials Project"}, "ground_state": {"method": "r²SCAN", "program": "our DFT code", "energy_above_hull_meV_per_atom": 0, "magnetic_order_without_4f_moments": "none"}, "notes_on_the_results": {"notes": ["The remaining notes are on the crystal's structure and ground state.", "Only estimates put some other structures of this formula higher, so one may still be lower. They rest partly on a stored DFT result in VASP's r²SCAN, shifted by a fit to the scale of our DFT code's r²SCAN, and partly on a structure that a learned potential relaxed, and DFT didn't."]}, "run_times": {"this_property": ["Our DFT code, r²SCAN single point with Bader charges (4 atoms, 500 k-points): 5 s on 4 vCPUs (AMD EPYC)."]}}